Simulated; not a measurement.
{"formula": "RhPt7Bi2Sb2", "space_group": "I4/mmm", "property": "orbital make-up of the electronic states", "method": {"name": "r²SCAN, with Löwdin's projections of the states", "program": "our DFT code", "known_error": "In our tests on 61 crystals, our DFT code and VASP agreed within 0.05 eV on a centre and 1 point on a share nine times in ten, but another choice of orbitals often changes a share by 10 to 60% of itself, and typically moves a centre by 0.1 eV, or by 0.3 for an early metal's d and 0.7 for a metal's p."}, "notes": ["Our DFT code projects the states on free atoms' orbitals, made orthogonal by Löwdin's method, and our own script averages over energy, so counts and shares are approximate.", "A shell's centre is the mean energy of the middle 80% of its filled states, over all its element's atoms, and its marks are the means around their 10% and 90% points. Its count includes its share of the bonds, so a formally empty shell has one too.", "Energies are from the Fermi level, and states are counted down to −12 eV, or −17 for Bi 6s, Bi 6p, Sb 5s and Sb 5p. A shell may have gaps between its marks, so its centre is a mean and needn't be a level. Weight in a distant band can pull a mark far out, and the centre too.", "Densities of states are of both spins, and are converged to about 5%, except beside narrow peaks and in dips. Those at the Fermi level are averaged over about 0.1 eV, so beside a steep edge they take in its tail.", "The rest of the states lies in shells that aren't named, such as most elements' outer s, or in no orbital, as between the atoms. Most metals' empty p shells aren't projected on, so their neighbours' counts and shares take in part of that weight.", "These states are calculated without spin–orbit coupling, which would split Bi 6p, Pt 5d and Sb 5p.", "The remaining notes are on the crystal's structure and ground state.", "The magnetic orders were compared without spin–orbit coupling, which is strong on Rh, and can change which is lowest.", "r²SCAN can give a metal moments that are too large, or that the real one lacks, and can choose the wrong order."], "structure": {"cell": {"a": 3.976, "c": 31.609}, "sites": [["Rh", "2a", 0, 0, 0], ["Pt", "2b", 0, 0, 0.5], ["Pt", "4e", 0, 0, 0.301], ["Pt", "8g", 0, 0.5, 0.0622], ["Bi", "4e", 0, 0, 0.213], ["Sb", "4e", 0, 0, 0.3833]], "relaxed_in": "r²SCAN", "starting_structure": "a calculated one from the Alexandria database"}, "values": {"filled_shells": {"Rh 4d": {"electrons_per_atom": 8.2, "centre_eV": -2.76, "lower_mark_eV": -5.7, "upper_mark_eV": -0.6}, "Pt 5d": {"electrons_per_atom": 9.0, "centre_eV": -3.56, "lower_mark_eV": -5.8, "upper_mark_eV": -1.4}, "Bi 6s": {"electrons_per_atom": 1.9, "centre_eV": -11.09, "lower_mark_eV": -12.6, "upper_mark_eV": -4.7}, "Bi 6p": {"electrons_per_atom": 3.0, "centre_eV": -3.57, "lower_mark_eV": -6.3, "upper_mark_eV": -0.8}, "Sb 5s": {"electrons_per_atom": 1.7, "centre_eV": -10.04, "lower_mark_eV": -11.5, "upper_mark_eV": -3.4}, "Sb 5p": {"electrons_per_atom": 3.1, "centre_eV": -4.18, "lower_mark_eV": -6.7, "upper_mark_eV": -1.1}}, "states_at_the_fermi_level_per_eV_per_atom": 0.65, "mean_states_per_eV_per_atom_in_ranges_from_the_fermi_level": {"−1.5 to 0 eV": 0.69, "−0.3 to 0 eV": 0.53, "0 to 0.3 eV": 0.76, "0 to 1.5 eV": 0.52}, "shares_at_the_fermi_level_percent": {"Pt 5d": 43, "Rh 4d": 26, "Bi 6p": 11, "Sb 5p": 10, "Bi 6s": 1, "Sb 5s": 1, "the rest": 8}, "states_at_the_fermi_level_per_eV_per_atom_of_its_element": {"Rh 4d": 2.0, "Pt 5d": 0.48, "Bi 6s": 0.045, "Bi 6p": 0.41, "Sb 5s": 0.042, "Sb 5p": 0.39}}, "ground_state": {"method": "r²SCAN", "program": "our DFT code", "energy_above_hull_meV_per_atom": 46, "magnetic_order": "antiferromagnetic"}, "notes_on_the_results": {"notes": ["Within 1.5 eV of the Fermi level the density of states, per eV and atom and averaged over about 0.1 eV, is highest (0.97) at −0.90 eV. Within 1.5 eV of the Fermi level it is lowest (0.41) at +1.05 eV."]}, "run_times": {"this_property": ["Our DFT code, r²SCAN single point with density of states (24 atoms, 243 k-points, 867-point k-mesh for the density of states, spin-polarised): 2.5 min on 16 vCPUs (AMD EPYC)."]}}